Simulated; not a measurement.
{"formula": "Mg2PtGe", "space_group": "P2_1/m", "property": "orbital make-up of the electronic states", "method": {"name": "r²SCAN, with Löwdin's projections of the states", "program": "our DFT code", "known_error": "In our tests on 61 crystals, our DFT code and VASP agreed within 0.05 eV on a centre and 1 point on a share nine times in ten, but another choice of orbitals often changes a share by 10 to 60% of itself, and typically moves a centre by 0.1 eV, or by 0.3 for an early metal's d and 0.7 for a metal's p."}, "notes": ["Our DFT code projects the states on free atoms' orbitals, made orthogonal by Löwdin's method, and our own script averages over energy, so counts and shares are approximate.", "A shell's centre is the mean energy of the middle 80% of its filled states, over all its element's atoms, and its marks are the means around their 10% and 90% points. Its count includes its share of the bonds, so a formally empty shell has one too.", "Energies are from the Fermi level, and states are counted down to −12 eV, or −17 for Ge 4s and Ge 4p. A shell may have gaps between its marks, so its centre is a mean and needn't be a level. Weight in a distant band can pull a mark far out, and the centre too.", "Densities of states are of both spins, and are converged to about 5%, except beside narrow peaks and in dips. Those at the Fermi level are averaged over about 0.1 eV, so beside a steep edge they take in its tail.", "The rest of the states lies in shells that aren't named, such as most elements' outer s, or in no orbital, as between the atoms. Most metals' empty p shells aren't projected on, so their neighbours' counts and shares take in part of that weight.", "These states are calculated without spin–orbit coupling, which would split Pt 5d."], "caution": "The crystal's structure or ground state is in some doubt; see the notes after the results.", "structure": {"cell": {"a": 5.356, "b": 4.267, "c": 6.638, "beta": 109.19}, "sites": [["Mg", "2e", 0.1351, 0.25, 0.423], ["Mg", "2e", 0.2461, 0.25, 0.9171], ["Pt", "2e", 0.605, 0.25, 0.3237], ["Ge", "2e", 0.6743, 0.25, 0.7506]], "relaxed_in": "r²SCAN", "starting_structure": "a calculated one from the Alexandria database"}, "values": {"filled_shells": {"Pt 5d": {"electrons_per_atom": 9.3, "centre_eV": -3.69, "lower_mark_eV": -5.2, "upper_mark_eV": -2.1}, "Ge 4s": {"electrons_per_atom": 1.7, "centre_eV": -8.84, "lower_mark_eV": -10.7, "upper_mark_eV": -2.7}, "Ge 4p": {"electrons_per_atom": 3.6, "centre_eV": -3.38, "lower_mark_eV": -6.1, "upper_mark_eV": -0.5}}, "states_at_the_fermi_level_per_eV_per_atom": 0.38, "mean_states_per_eV_per_atom_in_ranges_from_the_fermi_level": {"−1.5 to 0 eV": 0.38, "−0.3 to 0 eV": 0.41, "0 to 0.3 eV": 0.37, "0 to 1.5 eV": 0.27}, "shares_at_the_fermi_level_percent": {"Ge 4p": 43, "Pt 5d": 16, "Ge 4s": 3, "the rest": 39}, "states_at_the_fermi_level_per_eV_per_atom_of_its_element": {"Pt 5d": 0.24, "Ge 4s": 0.045, "Ge 4p": 0.66}}, "ground_state": {"method": "r²SCAN", "program": "our DFT code", "energy_above_hull_meV_per_atom": 57, "magnetic_order": "none"}, "notes_on_the_results": {"notes": ["Within 1.5 eV of the Fermi level the density of states, per eV and atom and averaged over about 0.1 eV, is highest (0.44) at −0.25 eV. Within 1.5 eV of the Fermi level it is lowest (0.20) at the upper end of that range.", "The remaining notes are on the crystal's structure and ground state.", "Another structure of this formula, one built by analogy with a form of Mg₂PtSi, in space group P6_3/mmc, lies 46 meV per atom below the crystal."]}, "run_times": {"this_property": ["Our DFT code, r²SCAN single point with density of states (8 atoms, 336 k-points, 2,288-point k-mesh for the density of states): 27 s on 16 vCPUs (AMD EPYC)."]}}